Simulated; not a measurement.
{"formula": "Ag3TaSe2S2", "space_group": "Cmm2", "property": "spin–orbit splittings at the band edges", "method": {"name": "r²SCAN with spin–orbit coupling", "program": "our DFT code", "known_error": "In our tests on 11 semiconductors with no atom heavier than tellurium, r²SCAN's split-off energies were typically 5% under the measured ones (in Carrier and Wei, arXiv:cond-mat/0403409), while its gaps are usually too narrow, and its spin splittings have had only one test against measurement (Sakano et al., arXiv:1205.3005)."}, "notes": ["The bands, and so the gap, were made self-consistent with spin–orbit coupling, with no atom moved.", "Coordinates of k are in the reciprocal axes of the conventional cell.", "The remaining notes are on the crystal's structure and ground state.", "r²SCAN+rVV10 puts Cu's and Ag's filled d levels too high, so such a compound's gap is typically 0.6 to 1.1 eV too narrow, and can close."], "structure": {"cell": {"a": 8.367, "b": 8.825, "c": 6.077}, "sites": [["Ag", "2a", 0, 0, 0], ["Ag", "4c", 0.25, 0.25, 0.4994], ["Ta", "2a", 0, 0, 0.5006], ["Se", "4d", 0.2437, 0, 0.7333], ["S", "4e", 0, 0.2138, 0.2773]], "relaxed_in": "r²SCAN+rVV10", "starting_structure": "a guess, made by putting other elements into another crystal's structure, and relaxing or resizing it with learned potentials"}, "values": {"r²SCAN_gap_without_the_coupling_eV": 1.96, "r²SCAN_gap_with_the_coupling_eV": 1.94, "valence_top_at": "near k = (0, 0.98, 0.5)", "conduction_bottom_at": "Γ", "valence_spin_splitting_meV": 5, "valence_spin_splitting_coefficient_α_eV_Å": 0.17, "conduction_spin_splitting_meV": 0, "conduction_spin_splitting_coefficient_α_eV_Å": "under 0.05"}, "ground_state": {"method": "r²SCAN+rVV10", "program": "our DFT code", "energy_above_hull_meV_per_atom": 53, "magnetic_order": "none"}, "repeats": [{"of": "a study of the band edges with spin–orbit coupling", "report": ["VASP calculated the crystal again in r²SCAN with spin–orbit coupling, self-consistently and with no atom moved. VASP's levels were taken at the k-points of our DFT code's edges. The bands without the coupling are our DFT code's, and so is the finding of which levels have opposed spins.", "Band gap with the coupling: 1.94 eV, indirect, from a point near k = (0, 0.98, 0.5) to Γ. Here k is in the reciprocal axes of the conventional cell.", "Without the coupling, the valence edge at the zone-boundary point k = (0, 1, 0.5) has three levels within 82 meV. With it, the second pair of levels there lies 44 meV lower than the first, and the third 101 meV lower. The closest fit to one threefold level has a split-off energy of 49 meV. That doesn't count as a value, since unrelated levels can fit so small an energy by chance.", "Without the coupling, the conduction edge isn't a threefold level that lies clear of the other bands, so it gets no split-off energy.", "Spins at the valence edge: the band's two branches lie 5.0 meV apart. The edge lies 0.015 Å⁻¹ from the zone-boundary point k = (0, 1, 0.5), where time reversal makes them meet, and 1.3 meV higher than the band there. Near that point they part by 2αk, with a linear coefficient α of 0.17 eV Å along [0 1 0] and next to nothing across it.", "Spins at the conduction edge: the band's two branches lie within 1 meV of each other. Near Γ they have no splitting that is linear in k, or one with a coefficient under 0.05 eV Å."]}], "notes_on_the_results": {"notes": ["Without the coupling, the valence edge at the zone-boundary point k = (0, 1, 0.5) has three levels within 82 meV. With it, the second pair of levels there lies 45 meV lower than the first, and the third 100 meV lower. The closest fit to one threefold level has a split-off energy of 45 meV. That doesn't count as a value, since unrelated levels can fit so small an energy by chance.", "Without the coupling, the conduction edge isn't a threefold level that lies clear of the other bands, so it gets no split-off energy.", "Spins at the valence edge: the band's two branches lie 5.0 meV apart. The edge lies 0.015 Å⁻¹ from the zone-boundary point k = (0, 1, 0.5), where time reversal makes them meet, and 1.4 meV higher than the band there. Near that point they part by 2αk, with a linear coefficient α of 0.17 eV Å along [0 1 0], 0.05 along [1 0 0], and next to nothing at right angles to both. The spins keep mostly to one axis, along [1 0 0]. Their component along it makes up 97% of their squared length, with each direction of k weighted by its splitting squared. By the same measure, Rashba's pattern makes up 67%. But the spin–orbit field that splits the branches keeps less to one axis than the spins do, since they follow it more fully along some axes than along others. The field's share, which is the largest α² over the sum of α² along α's three principal axes, is 91%, and counts as the overall share.", "Spins at the conduction edge: the band's two branches lie within 1 meV of each other. Near Γ they have no splitting that is linear in k, or one with a coefficient under 0.05 eV Å."]}, "run_times": {"this_property": ["Our DFT code, r²SCAN single point, 2 runs (8 atoms): 7 s (48 k-points) and 15 s (180 k-points) on 4 vCPUs (AMD EPYC).", "Our DFT code, r²SCAN single point with band energies, 2 runs (8 atoms, 48 k-points): 11 s (bands at 32 k-points) and 19 s (bands at 70 k-points) on 4 vCPUs (AMD EPYC).", "Our DFT code, r²SCAN+SOC single point with band energies (8 atoms, 48 k-points, with a search for the band edges over many further k-points): 21 s on 16 vCPUs (AMD EPYC).", "Together these used 9.1 vCPU-minutes."]}}